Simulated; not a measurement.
{"formula": "Ni4GeSi3", "space_group": "P2_1/m", "property": "surface energy and work function", "of": {"face": "(0 1 2)", "termination": "GeSi3, with 4 Ni at 0.79 Å beneath it as cut"}, "method": {"name": "r²SCAN on a slab", "program": "dft", "known_error": "In our r²SCAN tests, work functions were 0.2 eV too low on average and up to 0.7 (37 faces of 16 crystals), and five elements' mean surface energies within 21% of measurement; compounds' are untested."}, "notes": ["The slab has no spin, so any moment that Ni would take up at the face is left out.", "The surface stress is rough: in our test on one face of a metal, it went from 0.8 to 1.9 N/m with the mesh and the thickness.", "The cut breaks 17.7 Ni–Si (2.30 to 2.41 Å), 5.9 Ni–Ge (2.36 to 2.44 Å), 5.9 Ni–Ni (2.67 to 2.76 Å) and 2.9 Ge–Si (2.71 Å) bonds per nm², for the two new faces together.", "The slab is bare and stoichiometric. A learned potential (PET-OMat) chose its cut and starting positions, from which r²SCAN relaxed it. A reconstruction may have been missed, and no other thickness was tried."], "values": {"surface_energy_J_per_m2": 1.58, "work_function_eV": 4.77, "tensile_surface_stress_averaged_over_directions_N_per_m": -0.1, "outer_atoms_move_out_from_slab_middle_A": {"Si": -0.19, "Ge": 0.07}}, "structure": {"cell": {"a": 5.175, "b": 3.358, "c": 11.275, "beta": 90.07}, "sites": [["Ni", "2e", 0.0057, 0.25, 0.0925], ["Ni", "2e", 0.0125, 0.25, 0.592], ["Ni", "2e", 0.4964, 0.25, 0.6533], ["Ni", "2e", 0.5126, 0.25, 0.1521], ["Ge", "2e", 0.1838, 0.25, 0.2921], ["Si", "2e", 0.183, 0.25, 0.7939], ["Si", "2e", 0.6801, 0.25, 0.9586], ["Si", "2e", 0.6818, 0.25, 0.4604]], "relaxed_in": "r²SCAN", "starting_structure": "an ordered model of a disordered alloy, made by putting other elements into a structure from the Materials Project or the Crystallography Open Database and relaxing it with the learned potential PET-OMat", "slab": {"atoms": 64, "thickness_A": 11.5, "surface_cell": {"a": 5.18, "b": 13.12, "gamma": 90.1}}}, "ground_state": {"method": "r²SCAN", "program": "dft", "energy_above_hull_meV_per_atom": 23, "magnetic_order": "none"}, "run_times": {"this_property": ["The learned potential PET-OMat, first guess at the structure, which DFT may not use (16 atoms): 12 s on 4 vCPUs (AMD EPYC).", "The learned potential PET-OMat, screening and relaxations of candidate slabs, 3 runs (at most 112 atoms): from 63 s (1 face) to 3.0 min (14 faces) on 16 vCPUs, summing to 5.3 min.", "r²SCAN relaxation in a fixed cell, 5 runs (cell with vacuum): from 28 s (32 atoms, 44 k-points, 5 steps) to 2.9 min (64 atoms, 24 k-points, 8 steps) on 16 vCPUs (AMD EPYC), summing to 6.2 min.", "r²SCAN single point, 8 runs: from 24 s (16 atoms, 1,105 k-points) to 1.8 min (32 atoms, 99 k-points, cell with vacuum) on 16 vCPUs (AMD EPYC), summing to 8.8 min.", "r²SCAN single point (16 atoms, 1,265 k-points): 3.2 min on 4 vCPUs (Intel Xeon 6975P-C).", "Together these used 5.6 vCPU-hours.", "These runs were for 5 cuts of its faces together."]}}